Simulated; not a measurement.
{"film": "amorphous In–Ga oxide (In:Ga = 3:1)", "defect": "one added H", "method": "Plane-wave PAW DFT in VASP 6.6.1, with the potentials In_d, Ga_d_GW, Zn, O and H, at 450 eV, in a periodic amorphous cell of about 72 metal atoms, made self-consistent at the one k-point (¼, ¼, ¼). Each run begins with a rough one in PBEsol, which in a charged cell gives a BRMIX warning, as it starts from neutral atoms. Every run is a single point at a structure that r²SCAN relaxed in our DFT code, in a cell that a learned potential had quenched. A defect's structure is a minimum from a search about one site. It needn't be the lowest there, nor its charge the stable one. The cell has one defect for about 100 O, and a uniform background cancels any charge. Its O are matched to the perfect film's by the least movement, which also names any vacant site, and a distance from the defect is from the nearest of that site and its H. r²SCAN and LAK are meta-GGAs, and HSE06 is a screened hybrid. A quadrupole coupling, as NMR sees it, is C_Q = eQV_zz/h, where V_zz is the largest principal value in size of the electric field gradient at the nucleus, with the atoms at rest and no spin. η is that tensor's asymmetry, from 0 to 1, and near 1 the sign of C_Q means little. Q is 2.85783 for ²H, −25.58 for ¹⁷O, 772 for ¹¹⁵In, 107 for ⁷¹Ga and 122 for ⁶⁷Zn, in mb (Pyykkö, Mol. Phys. 116, 1328, 2018), the last good to 8%. The cores are frozen, so their polarisation is left out. The atoms described are any H, any hydroxyl's O, the nearest metal to any H on metal and, where electrons are trapped, the nearby metal or pair of metals whose spheres gain most s electrons in r²SCAN. Beside an H, those must also match the metals that hold the electrons in our DFT code. If that leaves no O or no metal, the most changed one is added, which is that within 4 Å whose 1s level the defect moves most, up or down. In, Ga and Zn count as bonded to O within 2.65, 2.35 and 2.5 Å, and to H within 2.45, 2.2 and 2.25, and H to O within 1.3.", "film's_making": "The film is modelled by 8 cubic, periodic and stoichiometric cells of 180 atoms, with no surface and no hydrogen of their own. A learned potential cooled each from a melt, at 10 K/ps from 1,900 to 700 K, at no pressure. r²SCAN relaxed the cells to zero pressure, though a cube keeps a shear stress of about 1 GPa, and aged them: it put a vacancy (neutral, and +2) or a proton at each O, or a hydride beside each metal atom, relaxed, undid that and relaxed again, and kept any form that was over 0.04 eV lower with no O–O or metal–metal bond. A wider search can still find lower ones. A sputtered or ALD film isn't made so, and its structure may differ.", "known_errors": "Against PySCF's r²SCAN with all electrons in 11 small molecules, the gradients at In, Ga and Zn were on average 10 to 12% too small with the usual potentials, and 2 to 4% with semicore ones, which free the next s and p shells. With either they were about 4% too small at O, and 3% too large at H. In four cells of amorphous InGaZnO₄, semicore potentials raised In's by 10%, Ga's by 9% and Zn's by 4%. No value here is corrected for that. In five defects' cells with the usual potentials, a cutoff of 600 eV or four k-points moved an element's in r²SCAN by under 1% on average. No larger cell was tried, and no second code has repeated a film.", "lab_check": "Against seven measured couplings of Zn, Ga and O in crystalline oxides and hydroxides, r²SCAN's median miss was 20%, which misses our bar of 15%, LAK's 20% and HSE06's 18%. r²SCAN's were 20 to 26% too small at three Ga, 43% at the one Zn, and up to 17% too large at three O. With semicore potentials, which we tried afterwards, its median miss was 18%. We found none at In or H, or in a film.", "series": "Quadrupole couplings: added H atoms in amorphous In–Ga oxide (In:Ga = 3:1)", "cell": {"name": "cell 1, site 87", "atoms_with_no_defect": "In54 Ga18 O108", "side_Å": 13.27, "film's_density_g/cm³": 6.51}, "charge": "+1", "hydrogen_is": "a hydroxyl", "atoms_within_4_Å_of_the_defect_or_described_below,_by_their_numbers_in_this_cell,_xyz_in_Å": "H 180: 0.00 0.00 0.00; O 85: -0.32 0.02 0.92; O 86: 1.25 -0.07 -1.85; In 1: -0.90 -2.10 1.05; O 87: -1.84 -1.54 -1.05; In 38: -1.48 1.96 1.03; O 72: 0.50 2.61 0.30; O 94: 2.54 0.22 0.87; In 14: 2.07 1.59 -0.73; O 138: 0.91 -2.65 -0.04; In 5: 1.29 0.96 2.38; O 140: -2.35 1.54 -0.89; In 51: 2.67 -1.62 -0.67; Ga 68: -2.96 -0.13 -1.37; O 84: -0.70 1.27 3.24; O 107: -2.39 -1.49 2.43; Ga 54: 0.96 0.56 -3.57; In 49: -0.44 -2.19 -3.25", "about_this_form": ["The perfect film here is a lower form of the cell, to which the search for this defect led."], "nuclei": [{"nucleus": "²H of atom 180", "is": "a hydroxyl's H", "neighbours_(and_how_many_O_each_metal_has)": "nearest O at 0.977 and 2.23 Å; its O has In at 2.20 Å (6 O), In at 2.27 Å (6 O), In at 2.37 Å (5 O)", "C_Q_MHz": {"r²SCAN": 0.263, "LAK": 0.262, "HSE06": 0.264}, "η": {"r²SCAN": 0.05, "LAK": 0.05, "HSE06": 0.05}}, {"nucleus": "¹⁷O of atom 85", "is": "a hydroxyl's O", "neighbours_(and_how_many_O_each_metal_has)": "In at 2.20 Å (6 O), In at 2.27 Å (6 O), In at 2.37 Å (5 O); H at 0.977 Å", "from_the_defect_Å": 0.98, "in_the_perfect_film": "In at 2.09 Å (6 O), In at 2.13 Å (5 O), In at 2.13 Å (5 O)", "moved_from_there_Å": 0.33, "in_the_perfect_film_in_r²SCAN": {"C_Q_MHz": 5.15, "η": 0.55}, "C_Q_MHz": {"r²SCAN": -5.78, "LAK": -6.1, "HSE06": -5.71}, "η": {"r²SCAN": 0.54, "LAK": 0.47, "HSE06": 0.59}}, {"nucleus": "¹¹⁵In of atom 5", "is": "the most changed metal within 4 Å", "neighbours": "O at 2.04, 2.09, 2.13, 2.19 and 2.37 Å; nearest metal In at 3.24 Å", "from_the_defect_Å": 2.88, "in_the_perfect_film": "O at 2.04, 2.13, 2.14, 2.16 and 2.22 Å; nearest metal In at 3.20 Å", "moved_from_there_Å": 0.09, "in_the_perfect_film_in_r²SCAN": {"C_Q_MHz": 110, "η": 0.75}, "C_Q_MHz": {"r²SCAN": -104, "LAK": -103, "HSE06": -109}, "η": {"r²SCAN": 0.69, "LAK": 0.71, "HSE06": 0.66}}], "other_atoms_within_4_Å": {"columns": "the atom (and its neighbours), its distance from the defect in Å, C_Q in MHz in the perfect film in r²SCAN, the same here in r²SCAN, LAK and HSE06, and η here in r²SCAN", "rows": ["O 86 (In2Ga) 2.23 5.46 4.87 4.57 5.05 0.39", "In 1 (6 O) 2.51 168 147 146 155 0.78", "O 87 (In2Ga) 2.62 -2.16 -2.26 -2.10 -2.37 0.69", "In 38 (6 O, was 5 O) 2.66 -144 187 186 195 0.11", "O 72 (In3) 2.67 3.82 4.09 3.74 4.39 0.43", "O 94 (In4) 2.69 -2.29 -2.47 -2.29 -2.61 0.75", "In 14 (6 O, was 5 O) 2.71 111 136 133 142 0.64", "O 138 (In4) 2.81 3.92 3.93 3.70 4.12 0.80", "O 140 (In2Ga) 2.94 5.38 5.53 5.10 5.79 0.42", "In 51 (6 O) 3.20 -231 -213 -212 -225 0.45", "Ga 68 (4 O) 3.26 16.4 18.8 18.8 19.4 0.84", "O 84 (In3Ga, was In2Ga) 3.55 5.01 4.49 4.26 4.69 0.33", "O 107 (In2Ga, was In3Ga) 3.72 -2.02 5.88 5.51 6.13 0.35", "Ga 54 (4 O) 3.74 18.1 16.4 16.3 17.1 0.77", "In 49 (4 O) 3.94 -323 -325 -321 -346 0.35"]}, "run_times": ["r²SCAN ground state, with core levels and field gradients, in VASP, 2 runs (180 to 181 atoms): 748 to 853 s each on 16 vCPUs (Intel Xeon).", "LAK ground state, with core levels and field gradients, in VASP (181 atoms): 1,104 s on 16 vCPUs (AMD EPYC).", "HSE06 ground state, with core levels and field gradients, in VASP (181 atoms): 3,360 s on 16 vCPUs (AMD EPYC)."]}